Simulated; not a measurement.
{"formula": "Cu2Al", "space_group": "Cmcm", "property": "orbital make-up of the electronic states", "method": {"name": "r²SCAN, with Löwdin's projections of the states", "program": "our DFT code", "known_error": "In our tests on 61 crystals, our DFT code and VASP agreed within 0.05 eV on a centre and 1 point on a share nine times in ten, but another choice of orbitals often changes a share by 10 to 60% of itself, and typically moves a centre by 0.1 eV, or by 0.3 for an early metal's d and 0.7 for a metal's p."}, "notes": ["Our DFT code projects the states on free atoms' orbitals, made orthogonal by Löwdin's method, and our own script averages over energy, so counts and shares are approximate.", "A shell's centre is the mean energy of the middle 80% of its filled states, over all its element's atoms, and its marks are the means around their 10% and 90% points. Its count includes its share of the bonds, so a formally empty shell has one too.", "Energies are from the Fermi level, and states are counted down to −12 eV, or −17 for Al 3p. A shell may have gaps between its marks, so its centre is a mean and needn't be a level. Weight in a distant band can pull a mark far out, and the centre too.", "Densities of states are of both spins, and are converged to about 5%, except beside narrow peaks and in dips. Those at the Fermi level are averaged over about 0.1 eV, so beside a steep edge they take in its tail."], "caution": "Some of these results are doubtful; see the notes after them.", "values": {"filled_shells": {"Cu 3d": {"electrons_per_atom": 9.7, "centre_eV": -3.66, "lower_mark_eV": -5.0, "upper_mark_eV": -2.5}, "Al 3p": {"electrons_per_atom": 2.7, "centre_eV": -4.25, "lower_mark_eV": -8.1, "upper_mark_eV": -0.8}}, "states_at_the_fermi_level_per_eV_per_atom": 0.26, "mean_states_per_eV_per_atom_in_ranges_from_the_fermi_level": {"−1.5 to 0 eV": 0.31, "−0.3 to 0 eV": 0.28, "0 to 0.3 eV": 0.26, "0 to 1.5 eV": 0.19}, "shares_at_the_fermi_level_percent": {"Al 3p": 38, "Cu 3d": 19, "the rest": 42}, "states_at_the_fermi_level_per_eV_per_atom_of_its_element": {"Cu 3d": 0.076, "Al 3p": 0.3}}, "structure": {"cell": {"a": 7.974, "b": 4.365, "c": 4.246}, "sites": [["Cu", "8g", 0.1673, 0.1968, 0.25], ["Al", "4c", 0, 0.7058, 0.25]], "relaxed_in": "r²SCAN", "starting_structure": "a calculated one, made by putting other elements into a structure from the Materials Project or the Crystallography Open Database and relaxing it with the learned potential PET-OMat"}, "ground_state": {"method": "r²SCAN", "program": "our DFT code", "energy_above_hull_meV_per_atom": 8, "magnetic_order": "none"}, "notes_on_the_results": {"notes": ["Within 1.5 eV of the Fermi level the density of states, per eV and atom and averaged over about 0.1 eV, is highest (0.36) at the lower end of that range. Within 1.5 eV of the Fermi level it is lowest (0.14) at +0.90 eV.", "The rest of the states lies in shells that aren't named, such as most elements' outer s, or in no orbital, as between the atoms. At the Fermi level it is so large that the named shells are a poor description. Most metals' empty p shells aren't projected on, so their neighbours' counts and shares take in part of that weight."]}, "run_times": {"this_property": ["Our DFT code, r²SCAN single point with density of states (6 atoms, 9×9×9 k-mesh, 4,624-point k-mesh for the density of states): 14 s on 16 vCPUs (AMD EPYC)."]}}